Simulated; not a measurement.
{"formula": "ScCuZn2", "space_group": "F-43m", "property": "plasma frequency and Fermi velocity", "method": {"name": "r²SCAN", "program": "The DFT code and BoltzTraP2 26.3.1", "known_error": "In our tests on 28 metals, its plasma frequencies missed the measured ones by 13% in the median and were mostly too high, most of all in the magnets Fe and FeSn, at 1.7 and 2.6 times the measured."}, "notes": ["BoltzTraP2 interpolated the bands from 286 irreducible k-points. The sums over the Fermi surface are at 300 K, without spin–orbit coupling. The plasma frequency is Drude's, unscreened. All electrons are taken to have one mean free path λ, which isn't calculated. Correlations that make electrons heavier are left out."], "structure": {"cell": {"a": 6.205}, "sites": [["Sc", "4a", 0, 0, 0], ["Cu", "4c", 0.25, 0.25, 0.25], ["Zn", "4b", 0.5, 0.5, 0.5], ["Zn", "4d", 0.75, 0.75, 0.75]], "relaxed_in": "r²SCAN", "starting_structure": "a calculated one from the Alexandria database"}, "values": {"plasma_frequency_eV": 5.22, "rms_fermi_velocity_1e5_m_per_s": 6.54, "resistivity_times_mean_free_path_1e-16_ohm_m2": 12.4}, "ground_state": {"method": "r²SCAN", "program": "dft", "energy_above_hull_meV_per_atom": 31, "magnetic_order": "none"}, "notes_on_the_results": {"notes": ["On their own k-mesh, these sums have 0.36 states per eV and atom at the Fermi level.", "The remaining notes are on the crystal's structure and ground state.", "Another structure of this formula, one from Alexandria in space group Cmcm, lies 15 meV per atom below the crystal."]}, "run_times": {"this_property": ["r²SCAN single point with band energies, 5 runs (4 atoms, 9×9×9 k-mesh): from 10 s (bands at 56 k-points) to 19 s (bands at 320 k-points) on 4 vCPUs (AMD EPYC), summing to 69 s.", "BoltzTraP2, band interpolation and Boltzmann transport, 3 runs (4 atoms, 4 bands): from 9 s (120 irreducible k-points) to 13 s (56 irreducible k-points) on 4 vCPUs (Intel Xeon), summing to 32 s.", "Together these used 6.7 vCPU-minutes."]}}